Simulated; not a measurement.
{"formula": "LaZr2F11", "space_group": "Ibam", "property": "lattice thermal conductivity", "of": {"temperature_K": 600}, "method": {"name": "the phonons' Boltzmann equation with three-phonon, four-phonon and isotope scattering, and wave-like tunnelling between branches, on forces from r²SCAN", "program": "The DFT code, phono3py 4.13 and FourPhonon 1.3, with our own scripts for the force constants", "known_error": "In our tests near 300 K, some in PBEsol, crystals that were too anharmonic for this method or had imaginary modes came out at 0.3 to 4 times the measured value."}, "notes": ["The crystal is taken as perfectly ordered, and any mixing of its elements on one kind of site, as in a solid solution, would usually lower the conductivity, and greatly if their masses differ widely.", "An element's sites are numbered in the order in which the structure lists them.", "Wavevectors q are in the reciprocal axes of the conventional cell.", "The remaining notes are on the crystal's structure and ground state.", "The gap of a halide in r²SCAN is typically 25 to 35% too narrow, by our tests."], "caution": "Some of these results are doubtful; see the notes after them.", "values": {"conductivity_W_per_m_K": null}, "structure": {"cell": {"a": 7.811, "b": 10.144, "c": 11.139}, "sites": [["La", "4a", 0, 0, 0.25], ["Zr", "8j", 0.1317, 0.3195, 0], ["F", "4d", 0.5, 0, 0], ["F", "8j", 0.1306, 0.7197, 0], ["F", "16k", 0.1027, 0.1869, 0.1353], ["F", "16k", 0.2371, 0.0772, 0.3725]], "relaxed_in": "r²SCAN", "starting_structure": "a calculated one from the Materials Project"}, "ground_state": {"method": "r²SCAN", "program": "dft", "energy_above_hull_meV_per_atom": 11, "magnetic_order": "none"}, "notes_on_the_results": {"notes": ["The conductivity isn't settled, since at 600 K the calculated widths of its phonons are on average 18.1% of their frequencies, counting none as over 100%, and we trust this perturbation theory only up to 8%. Without four-phonon scattering, whose calculated rates are unsure once they are so high, the mean width would be 9.6%. The fitted force constants give no imaginary phonon.", "The solution itself came to 0.88 W/(m K), as a mean over directions. That and the figures below may be far off, and count as no values. In our tests, crystals that were too anharmonic mostly came out at 0.4 to 0.9 times their measured conductivities, but CuI at 4 times. The force constants were fitted to the forces in 50 randomly displaced supercells, with Born charges found by perturbation theory with r²SCAN.", "By direction, the solution came to 1.04 W/(m K) along a, 1.00 along b and 0.59 along c.", "The heat capacity is 2.52 MJ/(m³ K). In displacements as large as classical thermal motion's, the cubic forces are 24% of the harmonic ones. The strongest bonds set that figure, which says little of a loosely held atom. Over all the modes, most of which carry little heat, the phonons' widths are on average 18.1% of their frequencies, and would be 9.6% without four-phonon scattering. Four-phonon collisions make 38% of the scattering of those that carry the heat.", "Half of the heat is carried by phonons below 85 cm⁻¹, and nine tenths below 305, in a spectrum that reaches 641. Half is carried by free paths of over 0.44 nm, in modes that hold 3.9% of the heat capacity. Half is carried by phonons that are faster than 1.8 km/s, and half by those that live longer than 0.27 ps. These medians follow whichever modes still carry the heat, so more scattering can raise them.", "By frequency, in steps of 50 cm⁻¹ from zero, the shares of the heat are 30, 23, 14, 9, 7, 7, 4, 1, 1 and 1%, with 4% above 500. By branch, counted from the lowest at each wavevector, the first 6 carry 11, 13, 7, 6, 8 and 3%, and the other 78 together 53%.", "These are the 8 modes with the largest shares of the heat on this mesh of 250 wavevectors, each with its number of equivalent wavevectors, its frequency, speed and lifetime, and their joint share: branch 2 at q = (0, 0, 1/5), ×2, 21 cm⁻¹, 3.4 km/s, 7.0 ps, 4.2%; branch 1 at q = (0, 1/5, 1/5), ×4, 22 cm⁻¹, 2.5 km/s, 5.8 ps, 3.7%; branch 5 at q = (1/5, 0, 0), ×2, 55 cm⁻¹, 5.6 km/s, 1.3 ps, 3.3%; branch 2 at q = (0, 1/5, 1/5), ×4, 32 cm⁻¹, 3.3 km/s, 2.2 ps, 2.5%; branch 1 at q = (0, 1/5, 0), ×2, 21 cm⁻¹, 3.0 km/s, 4.4 ps, 2.4%; branch 2 at q = (0, 1/5, 0), ×2, 25 cm⁻¹, 3.8 km/s, 2.7 ps, 2.2%; branch 1 at q = (0, 0, 1/5), ×2, 19 cm⁻¹, 3.0 km/s, 3.7 ps, 1.7%; branch 3 at q = (1/5, 1/5, 0), ×4, 37 cm⁻¹, 3.1 km/s, 1.3 ps, 1.5%. The modes nearest Γ also stand for the longer waves that the mesh misses, so their shares, and those of the lowest frequencies, depend on the mesh. The four-phonon rates are sampled at random, so the lifetime and share of a mode that is scattered mostly that way can be far off.", "It would be 24% higher without four-phonon scattering, the same with one isotope of each element, and the same by relaxation times, which treat every collision as resisting the flow. Tunnelling between modes gives 76% of it, or 0.67 W/(m K), which is left out of the shares of the heat above. Our own correction for the longest sound waves, which phono3py's mesh samples poorly, gives 2% of the conductivity. In grains of 100 nm, whose walls scatter every phonon, it is 0.87 W/(m K), or 99% as much. Of the heat in those grains, tunnelling aside, half is carried below 94 cm⁻¹ and nine tenths below 308, and the lowest three branches carry 29%. With the bulk crystal's tunnelling, the conductivity within such a grain is 1.04 W/(m K) along a, 0.99 along b and 0.58 along c. Tunnelling isn't calculated again for the mean values without four-phonon scattering, with one isotope of each element and in grains, but is held at 0.67 W/(m K).", "By the fitted force constants, the lowest optical mode at Γ is 32 cm⁻¹, with 95% of its kinetic energy on F (63% on F3 and 18% on F4); and the lowest mode of the waves that double the cell, at q = (1/2, 0, 1/2), is 38 cm⁻¹, with 84% of its kinetic energy on F (47% on F3 and 30% on F4). Under 40 cm⁻¹ the fit can be off by tens of cm⁻¹, and can hide a weak instability.", "At 600 K its phonons are strongly damped. Heat then also shifts their frequencies, which is left out, and can change the value by a third or more.", "A separate calculation of its harmonic spectrum, by frozen waves, found no imaginary mode at its own wavevectors."]}, "run_times": {"this_property": ["Drawing of randomly displaced supercells: 2 s on 4 vCPUs (AMD EPYC).", "r²SCAN single point, 54 runs: from 11 s (84 atoms, 4 k-points) to 45 s (112 atoms, 2×2×2 k-mesh) on 16 vCPUs (AMD EPYC), summing to 17 min.", "r²SCAN DFPT permittivity and Born charges with their ground state (28 atoms, 3×3×3 k-mesh, further k-points of its own for the field's response): 23 s on 16 vCPUs (AMD EPYC).", "phono3py and FourPhonon, phonon Boltzmann transport with three-phonon scattering and randomly sampled four-phonon processes, after a fit of force constants to given forces (28 atoms, 250 three-phonon q-points): 6.0 min on 16 vCPUs (AMD EPYC).", "Together these used 6.1 vCPU-hours."]}}